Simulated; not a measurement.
{"formula": "AcWO4F", "space_group": "C2/m", "property": "band gap", "method": {"name": "HSE06, without phonons or spin–orbit coupling, but for the values that name the coupling", "program": "dft"}, "notes": ["The change that spin–orbit coupling makes to the gap is from HSE06 made self-consistent with it.", "Coordinates of k are in the reciprocal axes of the conventional cell."], "values": {"band_gap_eV": 6.17, "gap_type": "indirect", "valence_top_at": "Γ", "conduction_bottom_at": "zone-boundary point k = (0, 0, 0.5)", "least_direct_gap_eV": 6.27, "least_direct_gap_at": "zone-boundary point k = (0, 0, 0.5)", "band_gap_with_spin_orbit_eV": 6.16, "least_direct_gap_with_spin_orbit_eV": 6.26}, "structure": {"cell": {"a": 10.264, "b": 7.9, "c": 7.334, "beta": 107.5}, "sites": [["Ac", "4i", 0.2069, 0, 0.1184], ["W", "4i", 0.3515, 0, 0.7297], ["O", "4i", 0.2711, 0, 0.4808], ["O", "4i", 0.4695, 0, 0.2215], ["O", "8j", 0.2008, 0.3228, 0.1565], ["F", "4i", 0.0157, 0, 0.8267]], "relaxed_in": "r²SCAN", "starting_structure": "a calculated one from the Alexandria database"}, "ground_state": {"method": "r²SCAN", "program": "dft", "energy_above_hull_meV_per_atom": 49, "band_gap_eV": 5.08, "band_gap_with_spin_orbit_eV": 5.06, "magnetic_order": "none"}, "notes_on_the_results": {"on_the_method": {"known_error": "In our tests on 35 oxides of early transition metals to which it gave over 4 eV, HSE06's gap was always wider than the measured one, mostly an edge of absorption, by 1.0 eV on average."}}, "run_times": {"this_property": ["HSE06 single point with band energies (14 atoms, 18 k-points, bands at 4 k-points): 18 s on 16 vCPUs (Intel Xeon).", "HSE06 single point (14 atoms, 18 k-points): 26 s on 16 vCPUs (Intel Xeon).", "HSE06+SOC single point (14 atoms, 18 k-points): 4.6 min on 32 vCPUs (Intel Xeon).", "Together these used 2.6 vCPU-hours."]}}